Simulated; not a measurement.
{"material": "amorphous In₄₀Ga₃₂Zn₂₈ oxide", "family": "amorphous oxide semiconductors", "design": {"base": "Ga", "second": "In", "second_percent": 40, "third": "Zn", "third_percent": 28, "fourth": null, "fourth_percent": 0}, "nominal_atomic_percent": {"Ga": 13.56, "In": 16.95, "O": 57.63, "Zn": 11.86}, "method": "One cell of this glass, which learned potentials quenched from the melt and DFT then relaxed. One cell's values scatter about the glass's. Springs kept the hot anions from pairing. So fast a quench leaves more disorder than a real glass has, and the composition may really crystallise or unmix. VASP then calculated the cells in r²SCAN+rVV10 at one k-point, without spin. A cell counts as relaxed if no force is over 0.15 eV/Å. A learned potential proposes how the ions follow a strain or a field, and directions in which it slides are pinned. That can leave one cell's modulus a fifth too high. The moduli are Voigt's averages, an upper bound. Neighbours are counted within 1.32 times the cation's usual distance to its three nearest anions, and their means are over the cations. The mean bond length averages each kind of bond's median. The formation energy is from the elements' crystals and molecules, whose runs had their own cutoff and k-meshes, with no correction. The electrons' responses are plain r²SCAN's. The spectrum is of independent electrons on a finer mesh, with the empty bands raised by HSE06's shift. Tauc's line is fitted where α is 30,000 to 200,000 per cm, and no gap is given where it ends well below the cells' lowest transitions. The index is at 633 nm, from ε∞ in a finite field, with that spectrum's dispersion.", "check_against_measurements": {"summary": "Against measurements on dense films and bulk glasses of oxides and oxynitrides, this method's mean error, and its root-mean-square error in a change, were: density 1% low and 5% (45 cases); Young's modulus 18% low and 21% (29 cases); index 1% high and 3% (34 cases); dielectric constant κ 3% low and 37% (76 cases); Tauc gap 13% low and 23% (31 cases, and 1 with no value). Over amorphous materials of all sorts, they were 1% high and 2% for 50 bond lengths, and 1% high and 13% for 53 coordination numbers. No formation energy or thermal conductivity was compared.", "properties": {"density": {"bar": "met", "least_change_taken_as_resolved": "12%"}, "Young's modulus": {"bar": "missed, with an error in a change of 21% (23% among films), against a bar of 11% and 64% for predicting no change", "least_change_taken_as_resolved": "26%"}, "refractive index": {"bar": "missed, with an error in a change of 4.1% among films, against a bar of 3.5% and 19% for predicting no change", "least_change_taken_as_resolved": "7%"}, "dielectric constant κ": {"bar": "missed, with an error in a change of 37% (45% among films), against a bar of 15% and 90% for predicting no change", "least_change_taken_as_resolved": "57%"}, "mean bond length": {"bar": "missed, with an error in a change of 2.7% among films, against a bar of 2% and 22% for predicting no change", "least_change_taken_as_resolved": "4%"}, "mean coordination number": {"bar": "missed, with an error in a change of 13% (15% among films), against a bar of 10% and 69% for predicting no change", "least_change_taken_as_resolved": "17%"}}}, "atoms_in_the_cell": {"Ga": 13, "In": 17, "O": 56, "Zn": 11}, "density_g_per_cm3": 6.26, "youngs_modulus_gpa": 103.129, "mean_coordination": 5.0, "mean_bond_length_angstrom": 2.042, "formation_energy_ev_per_atom": -1.801, "bulk_modulus_gpa": 118.998, "shear_modulus_gpa": 38.039, "failures": [], "structure_from_the_learned_potential": {"cubic_cell_side_angstrom": 10.623, "positions_angstrom": {"Ga": [[3.913, 1.742, 7.796], [8.802, 9.58, 0.531], [2.791, 7.446, 1.955], [2.316, 9.712, 7.153], [5.775, 7.396, 0.663], [1.394, 2.138, 9.96], [5.502, 4.42, 6.106], [0.279, 2.562, 3.586], [7.08, 9.693, 5.976], [7.421, 4.57, 1.424], [3.033, 2.197, 2.019], [5.214, 6.291, 3.795], [6.533, 1.308, 1.704]], "In": [[10.086, 10.058, 5.018], [10.023, 9.882, 8.215], [8.818, 2.107, 9.996], [9.127, 6.763, 10.324], [7.64, 8.743, 2.919], [6.291, 10.071, 8.826], [1.554, 7.878, 9.571], [3.647, 10.232, 10.475], [0.354, 6.704, 6.213], [0.629, 4.676, 0.903], [0.362, 2.197, 6.982], [10.379, 7.149, 3.041], [4.571, 9.957, 3.129], [2.25, 4.714, 4.5], [4.528, 7.066, 7.349], [8.52, 5.014, 4.482], [2.016, 4.878, 8.446]], "O": [[4.479, 3.236, 1.612], [8.79, 9.085, 6.707], [6.27, 8.46, 7.362], [5.544, 9.878, 4.887], [6.251, 5.463, 0.251], [3.115, 6.636, 8.893], [7.233, 3.796, 5.675], [4.765, 0.875, 9.166], [2.705, 9.079, 3.094], [0.822, 0.074, 6.477], [2.293, 2.489, 8.291], [8.464, 7.052, 3.779], [2.225, 1.112, 0.713], [2.23, 8.817, 0.718], [3.318, 8.415, 6.368], [6.38, 1.748, 3.538], [4.104, 6.587, 1.024], [8.123, 10.159, 4.407], [0.725, 8.238, 7.609], [6.615, 4.995, 3.065], [0.419, 6.04, 9.773], [1.642, 3.438, 2.595], [1.223, 6.466, 1.801], [1.32, 2.815, 5.171], [0.147, 4.031, 7.874], [7.972, 6.181, 8.744], [0.202, 5.467, 4.338], [5.74, 6.368, 5.563], [3.553, 1.251, 3.548], [9.957, 9.057, 2.073], [5.145, 5.078, 7.825], [9.208, 1.563, 5.981], [2.169, 5.62, 6.422], [7.675, 7.978, 0.752], [2.251, 9.897, 8.947], [3.381, 0.541, 6.445], [6.688, 0.548, 7.021], [5.005, 0.315, 1.374], [9.126, 5.312, 1.249], [10.532, 1.211, 8.898], [9.199, 3.176, 3.485], [2.357, 4.0, 10.41], [4.359, 4.373, 4.556], [7.788, 10.578, 1.727], [7.385, 2.752, 0.877], [3.304, 6.549, 3.653], [5.675, 7.91, 2.673], [8.183, 0.042, 9.636], [0.565, 8.251, 4.703], [9.017, 5.991, 6.339], [10.541, 2.799, 0.314], [4.995, 2.633, 6.602], [7.839, 3.308, 8.588], [10.001, 8.713, 9.979], [5.23, 8.747, 10.1], [0.582, 0.684, 3.555]], "Zn": [[9.059, 4.754, 7.878], [2.239, 1.065, 4.923], [5.395, 3.37, 3.327], [6.546, 4.805, 9.063], [8.129, 1.758, 4.334], [5.165, 1.088, 5.43], [7.541, 2.279, 6.933], [4.052, 4.761, 0.527], [1.132, 9.995, 2.069], [2.568, 8.047, 4.728], [7.806, 7.283, 7.106]]}}, "structure_relaxed_by_dft": {"cubic_cell_side_angstrom": 10.587, "positions_angstrom": {"Ga": [[3.91, 1.732, 7.764], [8.776, 9.552, 0.535], [2.781, 7.422, 1.953], [2.305, 9.67, 7.125], [5.754, 7.362, 0.656], [1.393, 2.122, 9.924], [5.473, 4.407, 6.096], [0.266, 2.572, 3.56], [7.063, 9.657, 5.958], [7.413, 4.554, 1.433], [3.028, 2.189, 2.014], [5.205, 6.278, 3.787], [6.486, 1.321, 1.7]], "In": [[10.066, 10.012, 4.978], [9.987, 9.854, 8.178], [8.788, 2.092, 9.972], [9.095, 6.741, 10.292], [7.59, 8.742, 2.92], [6.272, 10.038, 8.801], [1.53, 7.853, 9.548], [3.631, 10.194, 10.437], [0.348, 6.66, 6.207], [0.645, 4.666, 0.898], [0.362, 2.204, 6.954], [10.318, 7.117, 3.022], [4.538, 9.912, 3.119], [2.24, 4.698, 4.479], [4.513, 7.046, 7.346], [8.475, 5.005, 4.466], [2.045, 4.859, 8.407]], "O": [[4.508, 3.183, 1.587], [8.77, 9.034, 6.676], [6.244, 8.426, 7.35], [5.55, 9.807, 4.849], [6.231, 5.437, 0.259], [3.098, 6.631, 8.876], [7.213, 3.798, 5.666], [4.754, 0.886, 9.156], [2.675, 9.05, 3.103], [0.833, 0.09, 6.427], [2.283, 2.489, 8.242], [8.404, 7.044, 3.768], [2.2, 1.088, 0.726], [2.229, 8.793, 0.715], [3.341, 8.397, 6.341], [6.34, 1.724, 3.551], [4.085, 6.547, 1.021], [8.108, 10.155, 4.39], [0.738, 8.219, 7.571], [6.59, 4.987, 3.067], [0.413, 6.007, 9.734], [1.653, 3.444, 2.579], [1.208, 6.455, 1.788], [1.315, 2.813, 5.146], [0.169, 4.062, 7.8], [7.935, 6.157, 8.722], [0.188, 5.434, 4.315], [5.733, 6.35, 5.566], [3.548, 1.244, 3.549], [9.924, 9.037, 2.071], [5.076, 5.042, 7.824], [9.178, 1.564, 5.977], [2.198, 5.628, 6.389], [7.644, 7.957, 0.748], [2.223, 9.894, 8.921], [3.394, 0.529, 6.413], [6.67, 0.54, 7.01], [4.976, 0.296, 1.365], [9.115, 5.319, 1.282], [10.496, 1.215, 8.867], [9.138, 3.174, 3.451], [2.368, 3.967, 10.371], [4.333, 4.348, 4.551], [7.76, 10.568, 1.724], [7.362, 2.748, 0.87], [3.294, 6.521, 3.643], [5.643, 7.889, 2.656], [8.163, 0.039, 9.598], [0.551, 8.201, 4.691], [8.981, 5.964, 6.313], [10.501, 2.799, 0.322], [5.013, 2.615, 6.587], [7.808, 3.292, 8.573], [9.98, 8.683, 9.941], [5.203, 8.707, 10.048], [0.57, 0.693, 3.526]], "Zn": [[9.019, 4.727, 7.852], [2.217, 1.047, 4.91], [5.378, 3.358, 3.332], [6.51, 4.773, 9.033], [8.111, 1.735, 4.316], [5.152, 1.08, 5.378], [7.495, 2.278, 6.906], [4.075, 4.722, 0.51], [1.134, 9.983, 2.042], [2.545, 7.99, 4.729], [7.763, 7.242, 7.07]]}}, "run_times": ["melt and quench on the learned potential PET-MAD-S 1.6 (with VASP's single points, to correct its pressure), 6 runs (97 to 99 atoms): 1,938 to 3,334 s each on 16 vCPUs (AMD EPYC, Intel Xeon).", "r²SCAN+rVV10 relaxation in VASP, 6 runs (97 to 99 atoms): 3,167 to 7,150 s each on 16 vCPUs (AMD EPYC, Intel Xeon).", "r²SCAN response to a field in VASP, 4 runs (97 to 99 atoms): 1,355 to 5,080 s each on 16 vCPUs (AMD EPYC, Intel Xeon).", "r²SCAN+rVV10 force constants in VASP, 4 runs (97 to 99 atoms): 1,930 to 2,737 s each on 16 vCPUs (AMD EPYC, Intel Xeon).", "r²SCAN+rVV10 elastic constants in VASP, 6 runs (97 to 99 atoms): 3,035 to 3,993 s each on 16 vCPUs (AMD EPYC, Intel Xeon).", "HSE06 levels in VASP, 4 runs (97 to 99 atoms): 361 to 458 s each on 16 vCPUs (AMD EPYC).", "r²SCAN optical spectrum in VASP, 4 runs (97 to 99 atoms): 1,503 to 2,173 s each on 16 vCPUs (AMD EPYC, Intel Xeon)."]}